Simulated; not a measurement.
{"formula": "CaCuCrTe3", "space_group": "P2_1/m", "property": "relaxed structure and formation energy", "method": {"name": "r²SCAN+rVV10", "program": "dft"}, "notes": ["A learned potential took the relaxation's first steps, and DFT finished it. No distortion of lower symmetry was looked for, except any that an order of spins or orbitals brings, so the crystal may be unstable against one.", "The values with spin–orbit coupling rest on a further run, with no atom moved and the spins started along c. All the others leave it out.", "The hull is built from a list of measured and predicted phases of these elements, in the same method. Most of those were relaxed by a learned potential and then loosely by DFT, which in a few left the potential's cell as it was.", "In our tests the cohesive energies of 22 transition metals missed by 0.4 eV per atom on average, and a compound carries its elements' errors in proportion.", "A label such as Te1 counts that element's sites, in the structure's order.", "Our list of phases has no other structure of this formula, so none was compared.", "Its gap is called direct or indirect in the zone of the magnetic cell, which is twice as large as the crystal's primitive cell and folds its bands.", "r²SCAN+rVV10 can choose the wrong magnetic order, or give one to a crystal that really has none."], "caution": "Some of these results are doubtful; see the notes after them.", "structure": {"cell": {"a": 8.118, "b": 4.096, "c": 9.228, "beta": 102.27}, "sites": [["Ca", "2e", 0.1818, 0.25, 0.2639], ["Cu", "2e", 0.0669, 0.25, 0.5747], ["Cr", "2e", 0.6646, 0.25, 0.1582], ["Te", "2e", 0.1134, 0.25, 0.8689], ["Te", "2e", 0.567, 0.25, 0.8546], ["Te", "2e", 0.7389, 0.25, 0.4662]], "relaxed_in": "r²SCAN+rVV10", "before_relaxation": {"source": "a calculated one from the Open Quantum Materials Database", "space_group": "P2_1/m", "cell": {"a": 8.047, "b": 4.118, "c": 9.375, "beta": 102.23}, "sites": [["Ca", "2e", 0.1824, 0.25, 0.2706], ["Cu", "2e", 0.0678, 0.25, 0.5782], ["Cr", "2e", 0.6648, 0.25, 0.1588], ["Te", "2e", 0.1126, 0.25, 0.8699], ["Te", "2e", 0.5689, 0.25, 0.859], ["Te", "2e", 0.7326, 0.25, 0.4626]]}}, "values": {"formation_energy_eV_per_atom": -0.795, "energy_above_hull_meV_per_atom": 75, "cohesive_energy_eV_per_atom": 3.73, "band_gap_eV": 0.09, "gap_is_direct": false, "least_direct_gap_eV": 0.31, "density_g_per_cm3": 5.96, "volume_Å3_per_atom": 24.99, "magnetic_order": "antiferromagnetic", "kind_of_order_is_decided_in_this_method": true, "net_moment_μB_per_formula_unit": 0.0, "formation_energy_with_spin_orbit_eV_per_atom": -0.787, "band_gap_with_spin_orbit_eV": 0.0, "dimensions_of_bonding": 3, "is_polar": false, "nearest_neighbours_Å": {"Cu–Cu": 2.58, "Cu–Te": 2.64, "Cr–Te": 2.74, "Ca–Te": 3.18}, "neighbours": {"Ca": "7 Te at 3.18 to 3.57 Å and 3 Cu (1 at 3.20 and 2 at 3.43 Å)", "Cu": "2 Cu at 2.58 Å, 4 Te (1 at 2.64 and 3 at 2.66 Å) and 1 Ca at 3.20 Å [CuTe₄, with angles of 101, 107 and 122°]", "Cr": "6 Te (1 at 2.74, 4 at 2.77 and 1 at 2.78 Å) [CrTe₆ octahedron, angles 84 to 96°]", "Te1": "1 Cu at 2.66 Å, 2 Cr at 2.77 Å and 3 Ca (2 at 3.19 and 1 at 3.57 Å)", "Te2": "3 Cr (1 at 2.74 and 2 at 2.77 Å) and 2 Ca at 3.24 Å", "Te3": "3 Cu (1 at 2.64 and 2 at 2.66 Å), 1 Cr at 2.78 Å and 2 Ca at 3.18 Å"}, "shortest_distances_of_other_pairs_Å": {"Cu–Cr": 3.57}, "lowest_mixture_of_other_formulas": [{"formula": "CuCr2Te4", "space_group": "Fd-3m", "share_of_atoms": 0.583, "formation_energy_eV_per_atom": -0.391, "structure_is_from": "the Materials Project"}, {"formula": "CaTe", "space_group": "Fm-3m", "share_of_atoms": 0.333, "formation_energy_eV_per_atom": -1.927, "structure_is_from": "the Materials Project"}, {"formula": "Cu", "share_of_atoms": 0.083}], "energy_above_that_mixture_meV_per_atom": 75}, "notes_on_the_results": {"notes": ["Through its 7 Te, Ca shares faces with 2 Ca, edges with 2 Ca, 3 Cu and 4 Cr, and corners with 3 Cu and 6 Cr. Through its 4 Te, Cu shares edges with 3 Ca, 2 Cu and 2 Cr, and corners with 3 Ca, 2 Cu (Cu–Te–Cu 101°) and 1 Cr. Through its 6 Te, Cr shares edges with 4 Ca, 2 Cu and 4 Cr, and corners with 6 Ca and 1 Cu.", "The formation energy is relative to fcc Ca, fcc Cu, antiferromagnetic bcc Cr and trigonal Te.", "With spin–orbit coupling any gap is at most 0.02 eV.", "Calculated moments can open a gap as narrow as this crystal's in one that is really a metal, as r²SCAN's do in TaSe₂, though a real gap may also be wider."], "on_the_method": {"known_error": "On compounds with a large volume per atom in our tests, it missed measured formation enthalpies by 0.06 eV per atom and volumes by 1.7% on average. Its competing phases and elements may have used any of our builds. Put on one zero, their energies agreed within 0.13 meV per atom in nine of ten, but about one magnetic run in fifty ended in another state."}}, "run_times": {"relaxation_and_ground_state": ["The learned potential PET-OMat, first guess at the structure, which DFT may not use (12 atoms): 7 s on 4 vCPUs (Intel Xeon).", "r²SCAN+rVV10 single point (12 atoms, 36 k-points, spin-polarised): 24 s on 4 vCPUs (AMD EPYC).", "r²SCAN+rVV10 single point, 15 runs (spin-polarised): from 8 s (12 atoms, 150 k-points, light settings) to 72 s (24 atoms, 144 k-points) on 16 vCPUs, summing to 8.1 min.", "r²SCAN+rVV10 relaxation (12 atoms, 144 k-points, spin-polarised, 6 steps): 50 s on 16 vCPUs (Intel Xeon).", "r²SCAN+rVV10 single point with band energies, 4 runs (24 atoms, spin-polarised): from 21 s (18 k-points, bands at 14 k-points) to 1.9 min (144 k-points, bands at 84 k-points) on 16 vCPUs (AMD EPYC), summing to 4.3 min.", "r²SCAN+rVV10+SOC single point with band energies (24 atoms, 18 k-points, bands at 14 k-points): 75 s on 16 vCPUs (AMD EPYC).", "Together these used 3.9 vCPU-hours."]}}